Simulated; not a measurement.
{"series": "Permittivity and gap: Ruddlesden–Popper Sr₂MO₄, as a (001) film at −2% biaxial strain", "what_changes": "M", "about": "These values are gathered from the members' own records, and the series may have further members that aren't given here. A pair of members is compared in the methods that have both. The methods disagree on it if two put it in opposite orders, each by more than any stated margin, and it's otherwise too close to tell if one is within that margin. Signs are counted likewise. A percentage is null where the mean size is within the margin. Agreement between methods doesn't show that they're right.", "quantities": [{"quantity": "1000 over the static permittivity normal to the film", "methods_and_checks": [{"for": ["Hf", "Zr"], "about": "DFT in VASP at 0 K, in small ordered cells, from structures that the learned potential PET-MAD proposed. Each functional has its own relaxations. A ferroelectric cell's permittivity is that of one frozen domain. So a dopant or strain that makes it more polar can lower it here, and yet raise it at room temperature, by bringing the Curie point nearer. No such permittivity has a check against measurements. Of the checks against measurements that bear on such cells, r²SCAN+rVV10 passed 2 and missed 1, as the members' records say."}, {"for": ["Ti"], "about": "DFT in VASP at 0 K, in small ordered cells, from structures that the learned potential PET-MAD proposed. Each functional has its own relaxations. A ferroelectric cell's permittivity is that of one frozen domain. So a dopant or strain that makes it more polar can lower it here, and yet raise it at room temperature, by bringing the Curie point nearer. No such permittivity has a check against measurements. Of the checks against measurements that bear on such cells, r²SCAN+rVV10 passed 2 and missed 3, as the members' records say."}], "members": [{"member": "Hf", "r²SCAN+rVV10": 72.5, "PBEsol": 69.1, "LDA": 72.3}, {"member": "Ti", "r²SCAN+rVV10": 45.7, "PBEsol": 43.1, "LDA": 46.3}, {"member": "Zr", "r²SCAN+rVV10": 69.1, "PBEsol": 66.1, "LDA": 69.8}], "agreement": {"margin": 0.6, "all methods": {"on_each_member's_sign": {"agree": 3, "disagree": 0}, "on_each_pair's_order": {"agree": 3, "disagree": 0}}, "PBEsol against r²SCAN+rVV10": {"on_each_member's_sign": {"agree": 3, "disagree": 0}, "on_each_pair's_order": {"agree": 3, "disagree": 0}, "mean_difference": -3.0, "mean_absolute_difference_as_percent_of_the_mean_size": 4.8, "mean_absolute_difference_in_changes_between_members_as_percent_of_their_mean_size": 3.0}, "LDA against r²SCAN+rVV10": {"on_each_member's_sign": {"agree": 3, "disagree": 0}, "on_each_pair's_order": {"agree": 3, "disagree": 0}, "mean_difference": 0.367, "mean_absolute_difference_as_percent_of_the_mean_size": 0.8, "mean_absolute_difference_in_changes_between_members_as_percent_of_their_mean_size": 3.4}}}, {"quantity": "1000 over the mean static permittivity", "methods_and_checks": [{"for": ["Hf", "Zr"], "about": "DFT in VASP at 0 K, in small ordered cells, from structures that the learned potential PET-MAD proposed. Each functional has its own relaxations. A ferroelectric cell's permittivity is that of one frozen domain. So a dopant or strain that makes it more polar can lower it here, and yet raise it at room temperature, by bringing the Curie point nearer. No such permittivity has a check against measurements. Of the checks against measurements that bear on such cells, r²SCAN+rVV10 passed 2 and missed 1, as the members' records say."}, {"for": ["Ti"], "about": "DFT in VASP at 0 K, in small ordered cells, from structures that the learned potential PET-MAD proposed. Each functional has its own relaxations. A ferroelectric cell's permittivity is that of one frozen domain. So a dopant or strain that makes it more polar can lower it here, and yet raise it at room temperature, by bringing the Curie point nearer. No such permittivity has a check against measurements. Of the checks against measurements that bear on such cells, r²SCAN+rVV10 passed 2 and missed 3, as the members' records say."}], "members": [{"member": "Hf", "r²SCAN+rVV10": 42.2, "PBEsol": 42.8, "LDA": 45.5}, {"member": "Ti", "r²SCAN+rVV10": 28.4, "PBEsol": 25.2, "LDA": 28.3}, {"member": "Zr", "r²SCAN+rVV10": 40.3, "PBEsol": 40.2, "LDA": 43.8}], "agreement": {"margin": 0.5, "all methods": {"on_each_member's_sign": {"agree": 3, "disagree": 0}, "on_each_pair's_order": {"agree": 3, "disagree": 0}}, "PBEsol against r²SCAN+rVV10": {"on_each_member's_sign": {"agree": 3, "disagree": 0}, "on_each_pair's_order": {"agree": 3, "disagree": 0}, "mean_difference": -0.9, "mean_absolute_difference_as_percent_of_the_mean_size": 3.5, "mean_absolute_difference_in_changes_between_members_as_percent_of_their_mean_size": 27.5}, "LDA against r²SCAN+rVV10": {"on_each_member's_sign": {"agree": 3, "disagree": 0}, "on_each_pair's_order": {"agree": 3, "disagree": 0}, "mean_difference": 2.23, "mean_absolute_difference_as_percent_of_the_mean_size": 6.2, "mean_absolute_difference_in_changes_between_members_as_percent_of_their_mean_size": 26.1}}}, {"quantity": "the permittivity between fields of ±1 MV/cm normal to the film", "methods_and_checks": [{"for": ["Hf", "Zr"], "about": "DFT in VASP at 0 K, in small ordered cells, from structures that the learned potential PET-MAD proposed. Each functional has its own relaxations. For such cells it has no check against measurements."}, {"for": ["Ti"], "about": "DFT in VASP at 0 K, in small ordered cells, from structures that the learned potential PET-MAD proposed. Each functional has its own relaxations. Of the checks against measurements that bear on such cells, r²SCAN+rVV10 passed none and missed 1, as the members' records say."}], "members": [{"member": "Hf", "r²SCAN+rVV10": 13.8, "PBEsol": 14.5, "LDA": 13.8}, {"member": "Ti", "r²SCAN+rVV10": 21.8, "PBEsol": 23.2, "LDA": 21.5}, {"member": "Zr", "r²SCAN+rVV10": 14.5, "PBEsol": 15.1, "LDA": 14.3}], "agreement": {"margin": 0.6, "all methods": {"on_each_member's_sign": {"agree": 3, "disagree": 0}, "on_each_pair's_order": {"agree": 2, "disagree": 0, "too_close_to_tell": 1}}, "PBEsol against r²SCAN+rVV10": {"on_each_member's_sign": {"agree": 3, "disagree": 0}, "on_each_pair's_order": {"agree": 2, "disagree": 0, "too_close_to_tell": 1}, "mean_difference": 0.9, "mean_absolute_difference_as_percent_of_the_mean_size": 5.4, "mean_absolute_difference_in_changes_between_members_as_percent_of_their_mean_size": 10.0}, "LDA against r²SCAN+rVV10": {"on_each_member's_sign": {"agree": 3, "disagree": 0}, "on_each_pair's_order": {"agree": 2, "disagree": 0, "too_close_to_tell": 1}, "mean_difference": -0.167, "mean_absolute_difference_as_percent_of_the_mean_size": 1.0, "mean_absolute_difference_in_changes_between_members_as_percent_of_their_mean_size": 3.8}}}, {"quantity": "the gap, in eV", "methods_and_checks": ["DFT in VASP at 0 K, in small ordered cells, from structures that the learned potential PET-MAD proposed. Each functional has its own relaxations, but for the hybrids and any G₀W₀, which are on the r²SCAN+rVV10 structures. Of the checks against measurements that bear on such cells, HSE06 passed 1 and missed none, as the members' records say."], "members": [{"member": "Hf", "r²SCAN+rVV10": 4.83, "PBEsol": 4.2, "LDA": 4.19, "HSE06": 5.79, "dielectric-dependent hybrid": 6.44}, {"member": "Ti", "r²SCAN+rVV10": 2.57, "PBEsol": 2.12, "LDA": 2.12, "HSE06": 3.69, "dielectric-dependent hybrid": 3.95}, {"member": "Zr", "r²SCAN+rVV10": 4.39, "PBEsol": 3.79, "LDA": 3.8, "HSE06": 5.47, "dielectric-dependent hybrid": 6.1}], "agreement": {"margin": 0.02, "all methods": {"on_each_member's_sign": {"agree": 3, "disagree": 0}, "on_each_pair's_order": {"agree": 3, "disagree": 0}}, "PBEsol against r²SCAN+rVV10": {"on_each_member's_sign": {"agree": 3, "disagree": 0}, "on_each_pair's_order": {"agree": 3, "disagree": 0}, "mean_difference": -0.56, "mean_absolute_difference_as_percent_of_the_mean_size": 14.2, "mean_absolute_difference_in_changes_between_members_as_percent_of_their_mean_size": 8.0}, "LDA against r²SCAN+rVV10": {"on_each_member's_sign": {"agree": 3, "disagree": 0}, "on_each_pair's_order": {"agree": 3, "disagree": 0}, "mean_difference": -0.56, "mean_absolute_difference_as_percent_of_the_mean_size": 14.2, "mean_absolute_difference_in_changes_between_members_as_percent_of_their_mean_size": 8.4}, "HSE06 against r²SCAN+rVV10": {"on_each_member's_sign": {"agree": 3, "disagree": 0}, "on_each_pair's_order": {"agree": 3, "disagree": 0}, "mean_difference": 1.05, "mean_absolute_difference_as_percent_of_the_mean_size": 26.8, "mean_absolute_difference_in_changes_between_members_as_percent_of_their_mean_size": 7.1}, "dielectric-dependent hybrid against r²SCAN+rVV10": {"on_each_member's_sign": {"agree": 3, "disagree": 0}, "on_each_pair's_order": {"agree": 3, "disagree": 0}, "mean_difference": 1.57, "mean_absolute_difference_as_percent_of_the_mean_size": 39.9, "mean_absolute_difference_in_changes_between_members_as_percent_of_their_mean_size": 14.6}}}]}